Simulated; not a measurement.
{"formula": "Cu3TaTeSe2S", "space_group": "Cm", "property": "lattice thermal conductivity", "of": {"temperature_K": 300}, "method": {"name": "the phonons' Boltzmann equation with three-phonon, four-phonon and isotope scattering, and wave-like tunnelling between branches, on forces from r²SCAN", "program": "The DFT code, phono3py 4.13 and FourPhonon 1.3, with our own scripts for the force constants", "known_error": "In our test of r²SCAN near 300 K on 44 crystals that are bonded in three dimensions, it lay typically 13% above single crystals' measured values and 50% above polycrystals', and one in ten was off by a factor of 2."}, "notes": ["Te and Se are ordered here on sites with like surroundings, over which a real sample may mix them at random. The conductivity is the ordered model's. Scattering by disorder is left out, so the disordered alloy's may be several times lower, above all where it mixes unlike masses.", "The conductivity is a mean over directions, for the perfect lattice as it is at 0 K, whether or not that survives to this temperature.", "The force constants were fitted to the forces in 178 randomly displaced supercells, with Born charges found by perturbation theory with r²SCAN.", "The strongest bonds set the cubic forces' share, which says little of a loosely held atom.", "The carriers' medians are weighted by the heat that each mode carries, and that of the free path needn't be the product of the other two. These medians follow whichever modes still carry the heat, so more scattering can raise them.", "Branches are counted from the lowest at each wavevector.", "The phonons' mesh has 1,078 wavevectors, and a listed mode's share of the heat is that of all its equivalent wavevectors together. The modes nearest Γ also stand for the longer waves that the mesh misses, so their shares, and those of the lowest frequencies, depend on the mesh.", "Tunnelling between branches is in the conductivity, and is left out of the shares of the heat and of the medians.", "The grains' walls are taken to scatter every phonon. The values by axis within one grain include tunnelling.", "An element's sites are numbered in the order in which the structure lists them.", "Wavevectors q are in the reciprocal axes of the conventional cell.", "The values leave out spin–orbit coupling.", "The remaining notes are on the crystal's structure and ground state.", "r²SCAN puts Cu's and Ag's filled d levels too high, so such a compound's gap is typically 0.6 to 1.1 eV too narrow, and can close."], "values": {"conductivity_W_per_m_K": 4.4, "conductivity_by_axis_W_per_m_K": {"a": 4.4, "b": 4.5, "c": 4.3}, "principal_conductivities_W_per_m_K": [4.2, 4.5, 4.6], "isotopically_pure_conductivity_W_per_m_K": 4.4, "conductivity_in_100_nm_grains_W_per_m_K": 2.4, "conductivity_by_axis_within_one_100_nm_grain_W_per_m_K": {"a": 2.3, "b": 2.4, "c": 2.4}, "frequency_below_which_heat_is_carried_in_100_nm_grains_cm-1": {"50%": 42, "90%": 69}, "percent_of_heat_by_the_lowest_three_branches_in_100_nm_grains": 86, "lattice_thermal_diffusivity_mm2_per_s": 2.6, "isochoric_heat_capacity_MJ_per_m3_K": 1.69, "heat_carriers": {"median_free_path_nm": 79, "median_speed_km_per_s": 1.8, "median_lifetime_ps": 40, "percent_of_heat_capacity_that_carries_half_the_heat": 0.89}, "frequency_below_which_heat_is_carried_cm-1": {"50%": 32, "90%": 61}, "percent_of_heat_by_frequency_cm-1": {"0 to 20": 24, "20 to 30": 22, "30 to 40": 17, "40 to 50": 16, "50 to 60": 9, "60 to 70": 7, "over 70": 5}, "percent_of_heat_by_branch": {"1": 32, "2": 29, "3": 32, "4": 4, "5": 2, "6": 1, "7 to 24": 2}, "modes_that_carry_the_most_heat": [{"branch": 3, "at": "q = (1/7, 0, 0)", "equivalent_wavevectors": 2, "frequency_cm-1": 19, "speed_km_per_s": 3.2, "lifetime_ps": 140, "percent_of_heat": 2.6}, {"branch": 3, "at": "q = (0, 1/7, 0)", "equivalent_wavevectors": 2, "frequency_cm-1": 19, "speed_km_per_s": 3.2, "lifetime_ps": 120, "percent_of_heat": 2.4}, {"branch": 3, "at": "q = (0, 1/7, 1/11)", "equivalent_wavevectors": 4, "frequency_cm-1": 27, "speed_km_per_s": 3.2, "lifetime_ps": 68, "percent_of_heat": 2.2}, {"branch": 3, "at": "q = (1/7, 1/7, 0)", "equivalent_wavevectors": 4, "frequency_cm-1": 29, "speed_km_per_s": 3.3, "lifetime_ps": 56, "percent_of_heat": 1.9}, {"branch": 3, "at": "q = (0, 0, 1/11)", "equivalent_wavevectors": 2, "frequency_cm-1": 19, "speed_km_per_s": 3.5, "lifetime_ps": 87, "percent_of_heat": 1.7}, {"branch": 2, "at": "q = (0, 1/7, 0)", "equivalent_wavevectors": 2, "frequency_cm-1": 13, "speed_km_per_s": 2.2, "lifetime_ps": 190, "percent_of_heat": 1.7}, {"branch": 1, "at": "q = (1/7, 0, 0)", "equivalent_wavevectors": 2, "frequency_cm-1": 11, "speed_km_per_s": 1.9, "lifetime_ps": 230, "percent_of_heat": 1.6}, {"branch": 2, "at": "q = (1/7, 0, 0)", "equivalent_wavevectors": 2, "frequency_cm-1": 13, "speed_km_per_s": 2.2, "lifetime_ps": 170, "percent_of_heat": 1.5}], "heat_capacity_weighted_anharmonic_linewidth_percent_of_frequency": 2.0, "cubic_forces_at_classical_thermal_displacements_percent_of_harmonic": 19, "four_phonon_percent_of_heat_carrying_phonons_scattering": 8, "tunnelling_percent_of_conductivity": 1}, "structure": {"cell": {"a": 8.033, "b": 8.074, "c": 5.712, "beta": 92.48}, "sites": [["Cu", "2a", 0, 0, 0], ["Cu", "4b", 0.2443, 0.2432, 0.4933], ["Ta", "2a", 0.992, 0, 0.4983], ["Te", "2a", 0.7204, 0, 0.2189], ["Se", "4b", 0.4995, 0.2533, 0.7441], ["S", "2a", 0.2235, 0, 0.2729]], "relaxed_in": "r²SCAN", "starting_structure": "a calculated one from the Materials Project"}, "ground_state": {"method": "r²SCAN", "program": "dft", "energy_above_hull_meV_per_atom": 0, "magnetic_order": "none"}, "notes_on_the_results": {"notes": ["The direction of the lowest principal value lies 38° from c.", "The conductivity would be 9% higher without four-phonon scattering, and 1% lower in the relaxation-time approximation.", "Our own correction for the longest sound waves, which phono3py's mesh samples poorly, gives 13% of the conductivity.", "By the fitted force constants, the lowest optical mode at Γ is 72 cm⁻¹, with 49% of its kinetic energy on Cu (34% on Cu2 and 15% on Cu1), 26% on Te and 24% on Se; and the lowest mode of the waves that double the cell, at q = (1/2, 1/2, 0), is 37 cm⁻¹, with 28% of its kinetic energy on Cu (18% on Cu1), 27% on Ta, 22% on Se and 19% on Te. Under 40 cm⁻¹ the fit can be off by tens of cm⁻¹, and can hide a weak instability. A mode can be low because its atoms are heavy, so these shares needn't show which atom is held most loosely.", "A separate calculation of its harmonic spectrum, by frozen waves, found no imaginary mode at its own wavevectors."]}, "run_times": {"this_property": ["Drawing of randomly displaced supercells: 2 s on 4 vCPUs (AMD EPYC).", "r²SCAN single point, 62 runs: from 9 s (32 atoms, 12 k-points) to 30 s (40 atoms, 12 k-points) on 16 vCPUs, summing to 15 min.", "r²SCAN single point, 120 runs: from 20 s (24 atoms, 2×2×2 k-mesh) to 61 s (40 atoms, 6 k-points) on 4 vCPUs (AMD EPYC), summing to 70 min.", "r²SCAN DFPT permittivity and Born charges with their ground state (8 atoms, 96 k-points, further k-points of its own for the field's response): 30 s on 16 vCPUs (AMD EPYC).", "phono3py and FourPhonon, phonon Boltzmann transport with three-phonon scattering and randomly sampled four-phonon processes, after a fit of force constants to given forces (8 atoms, 1,078 three-phonon q-points): 4.1 min on 16 vCPUs (AMD EPYC).", "Together these used 10 vCPU-hours."]}}